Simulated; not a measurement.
{"formula": "Y2MnZnC", "space_group": "P4/mmm", "property": "surface energy and work function", "of": {"face": "(0 0 1)", "terminations": ["Y2C, with MnZn at 1.96 Å beneath it as cut", "MnZn, with Y2C at 1.96 Å beneath it as cut"]}, "method": {"name": "r²SCAN on a slab", "program": "dft", "known_error": "In our r²SCAN tests on four faces of Fe and Ni, work functions were 0.25 to 1.0 eV too low, and Fe's mean surface energy matched measurement; other magnets' are untested."}, "notes": ["The slab was started in the crystal's magnetic order, and no other was tried at the face.", "The surface stress is rough: in our test on one face of a metal, it went from 0.8 to 1.9 N/m with the mesh and the thickness.", "The moments are sizes, for each element's outermost atoms, however deep those lie. Each is within a sphere whose radius is about 0.4 of its atom's shortest bond, so a change in that bond at the face changes the value by that alone.", "The cut breaks 16.4 Y–Mn (3.15 Å), 16.4 Y–Zn (3.15 Å) and 4.1 Mn–C (1.96 Å) bonds per nm², for the two new faces together.", "The slab's two sides differ, so its energy and stress are their means, and any pair of numbers is in the order of the terminations.", "The slab is bare and stoichiometric. A learned potential (PET-OMat) chose its cut and starting positions, from which r²SCAN relaxed it, with its middle held. A reconstruction may have been missed, and no other thickness was tried.", "The remaining notes are on the crystal's structure and ground state.", "r²SCAN can give a metal moments that are too large, or that the real one lacks, and can choose the wrong order."], "structure": {"cell": {"a": 4.943, "c": 3.912}, "sites": [["Y", "2e", 0, 0.5, 0.5], ["Mn", "1a", 0, 0, 0], ["Zn", "1c", 0.5, 0.5, 0], ["C", "1b", 0, 0, 0.5]], "relaxed_in": "r²SCAN", "starting_structure": "a calculated one from the Alexandria database", "slab": {"atoms": 20, "thickness_A": 15.6, "surface_cell": {"a": 4.94, "b": 4.94, "gamma": 90.0}}}, "values": {"mean_surface_energy_J_per_m2": 1.6, "work_function_eV": [3.05, 3.91], "mean_tensile_surface_stress_averaged_over_directions_N_per_m": 1.3, "outer_atoms_move_out_from_slab_middle_A": [{"Y": -0.02, "C": 0.05}, {"Mn": 0.01, "Zn": -0.08}], "moment_within_spheres_of_topmost_atoms_μB": [{"Mn": 3.06}, {"Mn": 3.44}], "their_moment_within_spheres_in_the_crystal_μB": [{"Mn": 2.94}, {"Mn": 2.94}]}, "ground_state": {"method": "r²SCAN", "program": "dft", "energy_above_hull_meV_per_atom": 0, "magnetic_order": "antiferromagnetic"}, "notes_on_the_results": {"notes": ["Another cut of this face gives 1.65 J/m²."]}, "run_times": {"this_property": ["The learned potential PET-OMat, first guess at the structure, which DFT may not use (10 atoms): 12 s on 4 vCPUs (Intel Xeon).", "The learned potential PET-OMat, screening and relaxations of candidate slabs, 3 runs (at most 96 atoms): from 41 s (1 face) to 5.4 min (12 faces) on 16 vCPUs, summing to 7.2 min.", "r²SCAN relaxation in a fixed cell, 4 runs (spin-polarised, cell with vacuum): from 42 s (20 atoms, 64 k-points, 5 steps) to 2.0 min (30 atoms, 40 k-points, 5 steps) on 16 vCPUs, summing to 5.6 min.", "r²SCAN single point, 8 runs (spin-polarised): from 15 s (10 atoms, 1,089 k-points) to 3.3 min (30 atoms, 56 k-points, cell with vacuum) on 16 vCPUs, summing to 12 min.", "Together these used 6.5 vCPU-hours.", "These runs were for 4 cuts of its faces together."]}}